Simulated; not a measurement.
{"formula": "TaSi2", "space_group": "P6_422", "property": "relaxed structure and ground state", "method": {"name": "r²SCAN0", "program": "dft", "in_general": "The crystal is relaxed with density functional theory in a plane-wave PAW code, using r²SCAN0, a hybrid of r²SCAN with a quarter of exact exchange, with spin. DFT starts from a learned potential's guess (PET-MAD or PET-OMat) where that lies near the starting structure, and from the starting structure too where the guess goes far. A few collinear magnetic orders are tried wherever a moment survives, and the relaxation keeps the starting symmetry unless such an order lowers it. All this is at 0 K, for perfectly ordered crystals, without zero-point energy, spin–orbit coupling, a Hubbard U or long-range dispersion forces. Here r²SCAN relaxes each crystal first and searches its magnetic orders. r²SCAN0 then relaxes it again on a coarser k-mesh, and its energy is corrected to the usual mesh by the change that r²SCAN shows between the two. In HSE06, where we tested it, that leaves an error of about 2 meV per atom in an insulator, and up to 20 in a metal. Where both functionals give a crystal no moments and a gap of over 0.15 eV, and r²SCAN shows that the coarser mesh displaces its structure, that is corrected in the same way."}, "notes": ["r²SCAN0 began from r²SCAN's result, and ran on a coarser k-mesh. Its energy is corrected to the usual mesh by the change that r²SCAN shows between the two, which in a metal leaves it uncertain by 5 to 20 meV per atom."], "values": {"volume_Å3_per_atom": 14.2, "density_g_per_cm3": 9.24, "formation_energy_eV_per_atom": -0.551, "band_gap_eV": 0.0, "magnetic_order": "none"}, "structure": {"cell": {"a": 4.751, "c": 6.538}, "sites": [["Ta", "3c", 0.5, 0, 0], ["Si", "6i", 0.1583, 0.3166, 0]], "relaxed_in": "r²SCAN0", "starting_structure": "a measured one from the Crystallography Open Database", "before_relaxation": {"space_group": "P6_422", "cell": {"a": 4.784, "c": 6.57}, "sites": [["Ta", "3c", 0.5, 0, 0], ["Si", "6i", 0.159, 0.318, 0]]}}, "measured": ["Measured at an unlisted temperature: a = 4.784 Å and c = 6.570 Å (Materials Research Society Symposia Proceedings 646 N4.3.1, 2001; COD 1532207). The relaxed volume is 1.9% smaller. In the measured cell, the relaxed fractional coordinates put every atom within 0.01 Å of its measured place."], "notes_on_the_results": {"notes": ["Relaxed TaSi₂: space group P6_422, 9 atoms in the primitive cell, 14.20 Å³ per atom, 9.24 g/cm³", "Neighbours: Ta has 10 Si (4 at 2.59, 4 at 2.71 and 2 at 2.81 Å) and 4 Ta at 3.22 Å. Si has 5 Si (2 at 2.54, 1 at 2.61 and 2 at 2.81 Å) and 5 Ta (2 at 2.59, 2 at 2.71 and 1 at 2.81 Å).", "Formation energy: −0.551 eV per atom, from bcc Ta (space group Im-3m) and Si (space group Fd-3m).", "Magnetism: no moments. No lower state with moments came from a search in r²SCAN, or from a start with high spins in r²SCAN0.", "r²SCAN had relaxed the crystal to 14.41 Å³ per atom.", "Band gap (r²SCAN0): none, so it is a metal."]}, "run_times": {"this_calculation": ["r²SCAN single point, 7 runs (9 atoms): from 5 s (108 k-points) to 29 s (384 k-points, spin-polarised, light settings) on 4 vCPUs, summing to 90 s.", "r²SCAN relaxation (9 atoms, 384 k-points, 5 steps): 16 s on 4 vCPUs (Intel Xeon Platinum 8488C).", "r²SCAN0 single point, 3 runs (9 atoms, 108 k-points): from 28 s to 65 s (spin-polarised) on 16 vCPUs (AMD EPYC), summing to 2.5 min.", "r²SCAN0 relaxation (9 atoms, 108 k-points, 5 steps): 3.1 min on 16 vCPUs (Intel Xeon).", "Together these used 97 vCPU-minutes."]}}